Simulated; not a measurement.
{"formula": "GdAg3Te3", "space_group": "R-3", "property": "Mössbauer parameters", "of": {"nucleus": "155Gd"}, "method": {"name": "r²SCAN+rVV10", "program": "dft", "known_error": "In our tests its isomer shifts missed 17 measured ones by 0.02 mm/s on average, of a range of 0.7."}, "notes": ["The parameters are for atoms at rest. Velocities are for the γ ray of 86.5 keV. The coupling is eQVzz, for the ground level's tabulated quadrupole moment Q of +1270 mb (Stone, IAEA, INDC(NDS)-0833, 2021).", "The isomer shift is against a source in SmPd₃, from the density at the nucleus by a straight line that is fitted to the measured shifts of 17 sites. Thirteen of those sites are in closely related silicides, and none is in an oxide. In our tests on three metals, Vzz was 0.4 to 1.6 times the measured one.", "Spin–orbit coupling is left out, which can move the gradients at and beside Gd and Te. In our tests it moved some heavy elements' by next to nothing, and Bi's in Bi₂Se₃ by over half.", "The gradients are those of the magnetic state, whose order, uneven filling of the orbitals or slight distortion can give a site a gradient or an asymmetry that the structure's symmetry forbids.", "The remaining notes are on the crystal's structure and ground state.", "The gap in r²SCAN+rVV10 is typically 20 to 30% too narrow, by our tests.", "With spin–orbit coupling a gap in r²SCAN+rVV10 is usually too narrow, so it needn't be nearer the real one than the gap without.", "r²SCAN+rVV10 can choose the wrong magnetic order, or give one to a crystal that really has none."], "structure": {"cell": {"a": 7.754, "c": 21.988}, "sites": [["Ag", "18f", 0.0027, 0.3617, 0.3703], ["Gd", "6c", 0, 0, 0.1668], ["Te", "18f", 0.0005, 0.6833, 0.4258]], "relaxed_in": "r²SCAN+rVV10", "starting_structure": "a calculated one, made by putting other elements into a structure from the Materials Project or the Crystallography Open Database and relaxing it with the learned potential PET-OMat"}, "values": {"sites": {"Gd": {"isomer_shift_mm_per_s": 0.6, "quadrupole_coupling_mm_per_s": 1.81, "Vzz_1e21_V_per_m2": 4.12, "asymmetry": 0, "Vzz_axis": "along c"}}}, "ground_state": {"method": "r²SCAN+rVV10", "program": "dft", "energy_above_hull_meV_per_atom": 1, "magnetic_order": "antiferromagnetic"}, "notes_on_the_results": {"notes": ["No hyperfine field is given, since in our tests at Eu and Gd its contact part was 3 to 8 times the whole measured field."]}, "run_times": {"this_property": ["r²SCAN+rVV10 single point with electric field gradients (14 atoms, 100 k-points, spin-polarised): 2.1 min on 16 vCPUs (Intel Xeon)."]}}